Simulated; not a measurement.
{"material": "amorphous SiO₂/largely crystalline HfO₂ with an oxide layer of 50% Hg and 50% Mo", "family": "dipole layers between amorphous silica and largely crystalline hafnia", "design": {"dopant": "Mo", "codopant": "Hg", "share": 50}, "added_cations_1e14_per_cm2": {"Hg": 3.63, "Mo": 3.63}, "method": "Learned potentials made this structure. NEP89 quenched the two films, and PET-MAD relaxed them, and then, with every mass set to 25 u, melted the middle of the stack at 5000 K, held it at 3200 K for 4.5 ps, cooled it to 1400 K in 9 ps and then to 100 K, and relaxed it. r²SCAN at 500 eV (PAW, Γ point, dipole correction) then relaxed it for up to 12 steps, towards 0.12 eV/Å. Atoms tagged 0 stayed where the potentials put them, and those tagged 2 moved as one body. The undoped stacks' and crystalline oxides' values were calculated beforehand in the DFT code, with the same PAW files. A threshold shift is the vacuum step of a blank, which is the same stack with a layer of HfO₂, less this stack's.", "check_against_measurements": "This method missed its check: for six elements, differences between mean shifts were 0.32 V off, where 0.25 was allowed and predicting no change gives 0.44. That supports a large change's direction, and not its size. The other quantities are unchecked. No measured shift was compared for Hg. No measured shift was compared for Mo.", "limits": "There is no silicon channel, gate metal or fixed charge, and the layer was put at the interface by hand. The potentials have no explicit long-range electrostatics. PET-MAD's energies favour large dipoles more than r²SCAN's do, so it probably exaggerates differences between layers. The slab's free faces can set its gap. The melt's height is fixed by an assumed volume for each oxide, which the added thickness mostly repeats.", "note": "This is one small glass. Its step scatters from glass to glass by 0.6 to 1.2 V, depending on the layer, so only the mean of many is a prediction. A state's shares are as the DFT code divides it among the atoms, and another division would give other shares.", "zero_of_the_shifts": "The blank only adds HfO₂ to HfO₂, which should shift nothing, yet its vacuum step lies 0.26 ± 0.05 V from that of the stack with no layer, for an unknown cause. So the zero of these shifts is unsure by about that much, and those from the blank were mostly more negative than the measured ones.", "threshold_shift_of_all_cells_V": {"mean": -0.669, "standard_error": 0.073, "cells": 98, "mean_from_the_stack_with_no_layer": -0.416}, "r2SCAN": {"vacuum_step_hafnia_less_silica_eV": -1.986, "slab_gap_eV": 2.579, "highest_filled_state_shares": {"O": 0.88, "Si": 0.01, "Hf": 0.04, "Mo": 0.0, "Hg": 0.07}, "lowest_empty_state_shares": {"O": 0.37, "Si": 0.0, "Hf": 0.04, "Mo": 0.59, "Hg": 0.0}, "threshold_shift_V": 0.884, "largest_force_left_eV_per_angstrom": 0.102, "dopants": {"Hg": {"effective_coordination_number": 2.06, "oxygen_bond_angstrom": 2.012, "share_of_its_oxygens_on_Si": 0.75, "share_of_its_oxygens_on_Hf": 0.25}, "Mo": {"effective_coordination_number": 3.99, "oxygen_bond_angstrom": 1.801, "share_of_its_oxygens_on_Si": 0.06, "share_of_its_oxygens_on_Hf": 0.59}}, "Si_O_Si_bridges": 44, "oxygens_on_one_Si": 8, "O_O_bonds": 0}, "structure_from_the_learned_potentials": {"cell_angstrom": [10.5, 10.5, 30.0], "elements": "O Si O Si O O Si Si O Si O Si O O O O Si O O O O Si Si O O O Si O O O O O Si O O O O Si O O O O Si O O Si Si Si O O O Si O O Si O O O O O O Si Si O O O O O Si Si Si Si O O O O O Hf O Hf O Hf O O O O Hf O O O Hf O O O Hf Hf O O O O O Hf O O O Hf O O O O O Hf Hf Hf Hf Hf Hf O O Hf O O O O Hf Hf O Hf O O Hf O Hf O O O O Hf Hf Hf O O O O Mo O Hg Hg Mo Hg Mo O O O O O O O Hg O O O O O O Mo O O", "tags": "110001111000001110101000011001101010100010010100000011001001111111111100121211121111221212211211111221221222122112122122212212122222111122121211111111111111111111111111", "positions_angstrom": [[2.69, 0.223, 13.149], [6.929, 2.164, 11.231], [5.775, 4.204, 5.595], [0.482, 7.724, 6.238], [7.397, 4.171, 7.604], [2.805, 3.779, 10.015], [5.676, 10.157, 11.056], [0.163, 9.146, 15.917], [6.944, 3.424, 12.215], [7.151, 4.893, 6.158], [1.87, 5.605, 8.473], [2.647, 4.184, 8.484], [4.549, 8.046, 6.496], [10.038, 4.964, 7.469], [7.002, 2.596, 9.687], [7.02, 5.282, 10.454], [6.277, 6.602, 9.904], [0.224, 9.252, 5.694], [7.493, 7.702, 9.822], [6.677, 8.81, 7.609], [5.608, 1.248, 11.456], [1.114, 0.074, 6.146], [10.056, 5.0, 5.838], [2.691, 8.866, 8.399], [0.391, 0.531, 7.514], [1.227, 4.906, 11.91], [2.623, 4.088, 11.594], [0.072, 7.45, 7.813], [1.223, 1.496, 5.365], [10.191, 5.812, 9.979], [0.414, 1.122, 12.172], [8.544, 4.627, 5.334], [2.742, 9.403, 9.992], [0.797, 4.043, 5.358], [2.56, 2.595, 12.199], [3.434, 2.932, 5.649], [6.814, 10.17, 9.89], [5.918, 7.465, 7.127], [4.088, 4.281, 7.748], [10.306, 6.548, 5.356], [10.21, 8.944, 14.368], [8.363, 1.619, 7.699], [0.286, 5.98, 8.494], [9.929, 3.309, 10.942], [2.669, 10.062, 6.199], [7.371, 4.969, 12.026], [9.507, 0.617, 8.322], [7.537, 9.067, 8.954], [5.611, 6.534, 8.419], [2.092, 7.518, 6.186], [8.942, 9.605, 8.426], [4.738, 3.371, 6.552], [8.282, 1.348, 11.708], [9.971, 1.061, 9.77], [7.131, 2.637, 8.089], [1.788, 3.089, 7.611], [8.963, 5.308, 12.236], [5.706, 2.26, 7.322], [6.842, 6.506, 6.19], [6.345, 5.813, 12.942], [4.334, 9.496, 10.433], [9.777, 1.724, 11.195], [4.837, 6.203, 12.438], [5.092, 6.924, 10.977], [3.884, 4.912, 12.137], [1.847, 8.391, 10.914], [9.456, 8.999, 16.986], [2.284, 0.442, 10.436], [2.056, 1.082, 11.943], [10.217, 4.86, 11.295], [1.808, 2.898, 5.974], [3.081, 8.616, 6.834], [0.342, 0.041, 19.085], [2.038, 8.984, 24.662], [9.231, 2.74, 20.265], [5.538, 8.982, 24.658], [9.089, 7.942, 20.566], [0.274, 6.662, 20.508], [9.02, 5.446, 20.935], [3.788, 2.584, 24.224], [4.358, 4.04, 14.848], [3.807, 1.628, 20.477], [1.562, 8.391, 16.311], [3.668, 0.125, 19.146], [3.791, 4.054, 22.834], [7.29, 4.052, 22.842], [5.506, 4.258, 19.412], [2.046, 6.541, 24.607], [8.943, 5.53, 17.2], [0.287, 4.056, 22.846], [7.287, 2.58, 24.229], [0.479, 7.999, 18.967], [5.726, 0.155, 20.61], [9.037, 6.54, 24.614], [3.773, 6.824, 20.614], [0.289, 1.458, 20.524], [7.914, 0.724, 15.45], [5.676, 9.848, 17.612], [2.025, 5.409, 20.99], [2.041, 3.732, 24.654], [7.292, 1.327, 22.643], [7.513, 1.708, 17.05], [3.796, 6.582, 22.648], [0.28, 1.33, 22.648], [9.054, 3.015, 17.196], [5.54, 5.171, 23.13], [0.285, 9.302, 22.849], [7.291, 6.58, 22.652], [7.168, 5.574, 19.151], [3.786, 9.302, 22.842], [9.036, 3.731, 24.662], [8.824, 4.382, 18.949], [2.163, 4.193, 19.207], [3.789, 7.833, 24.235], [1.994, 9.313, 19.453], [0.288, 7.835, 24.242], [9.038, 5.172, 23.138], [2.004, 0.158, 21.036], [5.539, 1.288, 24.594], [7.288, 7.832, 24.238], [3.787, 1.327, 22.643], [9.024, 0.236, 20.993], [7.29, 9.299, 22.844], [5.539, 6.538, 24.608], [9.17, 9.285, 18.954], [0.286, 2.584, 24.232], [3.896, 2.954, 18.877], [5.539, 10.416, 23.125], [0.29, 6.583, 22.657], [9.036, 8.983, 24.666], [2.036, 10.419, 23.131], [5.535, 3.73, 24.655], [7.288, 6.971, 20.58], [5.457, 7.984, 20.767], [3.765, 5.476, 19.171], [5.574, 2.676, 20.806], [2.036, 1.292, 24.599], [9.036, 10.419, 23.132], [7.439, 1.592, 20.427], [2.041, 5.172, 23.132], [2.896, 1.941, 16.213], [9.034, 1.289, 24.605], [2.003, 2.684, 20.622], [5.5, 5.466, 21.064], [9.458, 4.543, 15.779], [8.127, 4.271, 14.762], [3.606, 8.963, 13.338], [0.737, 8.674, 12.641], [4.338, 3.515, 16.434], [7.085, 10.299, 13.931], [5.313, 9.353, 19.188], [0.623, 0.297, 16.158], [0.411, 3.06, 15.396], [7.137, 8.563, 19.155], [0.315, 5.101, 19.079], [7.106, 3.012, 18.862], [3.797, 8.211, 18.922], [7.952, 0.567, 18.659], [1.952, 6.397, 16.551], [4.137, 7.084, 13.585], [5.324, 4.689, 17.301], [0.075, 5.624, 15.01], [5.585, 2.169, 16.561], [2.511, 4.44, 17.043], [6.091, 9.382, 12.429], [1.181, 1.967, 16.537], [2.066, 7.949, 20.9], [1.031, 2.456, 18.255]]}, "structure_after_r2SCAN": {"cell_angstrom": [10.5, 10.5, 30.0], "elements": "O Si O Si O O Si Si O Si O Si O O O O Si O O O O Si Si O O O Si O O O O O Si O O O O Si O O O O Si O O Si Si Si O O O Si O O Si O O O O O O Si Si O O O O O Si Si Si Si O O O O O Hf O Hf O Hf O O O O Hf O O O Hf O O O Hf Hf O O O O O Hf O O O Hf O O O O O Hf Hf Hf Hf Hf Hf O O Hf O O O O Hf Hf O Hf O O Hf O Hf O O O O Hf Hf Hf O O O O Mo O Hg Hg Mo Hg Mo O O O O O O O Hg O O O O O O Mo O O", "tags": "110001111000001110101000011001101010100010010100000011001001111111111100121211121111221212211211111221221222122112122122212212122222111122121211111111111111111111111111", "positions_angstrom": [[2.64, 0.167, 13.208], [6.914, 2.128, 11.229], [5.775, 4.204, 5.595], [0.482, 7.724, 6.238], [7.397, 4.171, 7.604], [2.848, 3.763, 10.007], [5.693, 10.118, 11.023], [0.507, 8.482, 15.571], [6.918, 3.417, 12.166], [7.151, 4.893, 6.158], [1.87, 5.605, 8.473], [2.647, 4.184, 8.484], [4.549, 8.046, 6.496], [10.038, 4.964, 7.469], [6.975, 2.565, 9.684], [7.036, 5.282, 10.418], [6.26, 6.595, 9.904], [0.224, 9.252, 5.694], [7.457, 7.721, 9.85], [6.677, 8.81, 7.609], [5.618, 1.184, 11.498], [1.114, 0.074, 6.146], [10.056, 5.0, 5.838], [2.691, 8.866, 8.399], [0.391, 0.531, 7.514], [1.232, 4.878, 11.841], [2.622, 4.032, 11.584], [0.072, 7.45, 7.813], [1.223, 1.496, 5.365], [10.169, 5.801, 9.97], [0.376, 1.083, 12.194], [8.544, 4.627, 5.334], [2.789, 9.33, 9.973], [0.797, 4.043, 5.358], [2.53, 2.527, 12.161], [3.434, 2.932, 5.649], [6.832, 10.199, 9.863], [5.918, 7.465, 7.127], [4.088, 4.281, 7.748], [10.306, 6.548, 5.356], [10.356, 8.318, 14.096], [8.363, 1.619, 7.699], [0.286, 5.98, 8.494], [9.905, 3.28, 10.938], [2.669, 10.062, 6.199], [7.374, 4.946, 11.982], [9.507, 0.617, 8.322], [7.537, 9.067, 8.954], [5.611, 6.534, 8.419], [2.092, 7.518, 6.186], [8.942, 9.605, 8.426], [4.738, 3.371, 6.552], [8.267, 1.326, 11.716], [9.966, 1.043, 9.777], [7.131, 2.637, 8.089], [1.788, 3.089, 7.611], [8.958, 5.296, 12.216], [5.706, 2.26, 7.322], [6.842, 6.506, 6.19], [6.356, 5.778, 12.926], [4.372, 9.481, 10.362], [9.762, 1.696, 11.205], [4.831, 6.146, 12.439], [5.05, 6.845, 10.968], [3.859, 4.853, 12.208], [2.002, 8.154, 10.767], [9.871, 8.339, 16.689], [2.235, 0.294, 10.512], [2.007, 1.004, 11.982], [10.207, 4.826, 11.272], [1.808, 2.898, 5.974], [3.081, 8.616, 6.834], [0.903, -0.6, 18.65], [2.591, 8.287, 24.199], [9.78, 2.051, 19.823], [6.091, 8.285, 24.195], [9.637, 7.24, 20.173], [0.833, 5.987, 20.049], [9.568, 4.747, 20.47], [4.342, 1.888, 23.761], [4.889, 3.289, 14.389], [4.363, 0.95, 20.016], [1.925, 7.693, 15.777], [4.233, -0.55, 18.691], [4.344, 3.357, 22.37], [7.843, 3.356, 22.379], [6.053, 3.596, 18.935], [2.6, 5.844, 24.143], [9.468, 4.822, 16.764], [0.841, 3.36, 22.382], [7.84, 1.883, 23.765], [1.014, 7.353, 18.549], [6.262, -0.519, 20.162], [9.59, 5.843, 24.15], [4.299, 6.135, 20.152], [0.859, 0.808, 20.077], [8.549, 0.085, 15.086], [6.176, 9.044, 17.141], [2.586, 4.724, 20.52], [2.595, 3.036, 24.191], [7.845, 0.631, 22.179], [8.069, 1.084, 16.641], [4.349, 5.885, 22.185], [0.833, 0.634, 22.184], [9.669, 2.316, 16.812], [6.094, 4.474, 22.667], [0.839, 8.606, 22.385], [7.844, 5.884, 22.188], [7.707, 4.927, 18.69], [4.34, 8.605, 22.378], [9.589, 3.034, 24.199], [9.377, 3.727, 18.526], [2.715, 3.522, 18.712], [4.342, 7.136, 23.772], [2.544, 8.644, 19.019], [0.841, 7.139, 23.778], [9.591, 4.475, 22.675], [2.568, -0.513, 20.582], [6.092, 0.591, 24.131], [7.841, 7.136, 23.775], [4.34, 0.63, 22.179], [9.569, -0.462, 20.525], [7.843, 8.603, 22.38], [6.092, 5.841, 24.144], [9.692, 8.657, 18.643], [0.84, 1.887, 23.769], [4.446, 2.274, 18.408], [6.092, 9.719, 22.662], [0.843, 5.886, 22.193], [9.589, 8.286, 24.203], [2.59, 9.722, 22.668], [6.088, 3.033, 24.192], [7.818, 6.292, 20.134], [5.972, 7.308, 20.314], [4.314, 4.804, 18.692], [6.118, 2.009, 20.341], [2.589, 0.595, 24.136], [9.589, 9.723, 22.668], [7.975, 0.936, 19.983], [2.594, 4.476, 22.669], [3.434, 1.226, 15.8], [9.587, 0.592, 24.142], [2.555, 2.016, 20.147], [6.047, 4.788, 20.6], [9.982, 3.81, 15.363], [8.628, 3.462, 14.398], [3.587, 8.92, 13.4], [0.88, 8.215, 12.41], [4.874, 2.812, 15.988], [7.402, 9.874, 13.672], [5.85, 8.656, 18.747], [1.074, -0.4, 15.793], [0.953, 2.386, 14.954], [7.681, 7.929, 18.796], [0.876, 4.436, 18.614], [7.665, 2.378, 18.421], [4.318, 7.53, 18.478], [8.429, -0.087, 18.238], [2.462, 5.723, 15.994], [4.167, 7.036, 13.607], [5.878, 3.999, 16.818], [0.524, 4.93, 14.55], [6.13, 1.461, 16.123], [3.073, 3.792, 16.561], [6.091, 9.217, 12.314], [1.71, 1.261, 16.078], [2.606, 7.271, 20.462], [1.598, 1.797, 17.777]]}, "run_times": ["melt and quench of 2 cells with the learned potential PET-MAD, 64 runs (168 atoms): 3,523 to 6,731 s each on 4 vCPUs (AMD EPYC, Intel Xeon).", "r²SCAN relaxation, 121 runs (168 atoms): 166 to 1,417 s each on 16 vCPUs (AMD EPYC, Intel Xeon).", "HSE06 single point, 3 runs (168 atoms): 482 to 1,076 s each on 16 vCPUs (AMD EPYC, Intel Xeon)."]}